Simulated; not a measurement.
{"formula": "Ni2RuGa3", "space_group": "P4/mmm", "property": "Bader charges", "method": {"name": "r²SCAN, with Bader's analysis of the density", "program": "our DFT code", "known_error": "In our tests on over 100 crystals, our DFT code's and VASP's mean charges of an element differed by 0.01 e in the median, and by about 0.3 e at most, in perchlorates, where our DFT code's match a calculation with all the electrons."}, "notes": ["Sites are numbered by element in the order of the structure's list, and are given only where an element's atoms differ by 0.05 e or more.", "A Bader charge is not an oxidation state: in a salt it's usually smaller, and in an alloy it also counts how the atoms share the space.", "Our own script averages the atoms' charges, and gives any maximum of the density on a bond between two like atoms of a non-metal or metalloid to those atoms.", "Electrons between the atoms, as in an electride, count as an atom's unless the density has a maximum there."], "structure": {"cell": {"a": 3, "c": 8.344}, "sites": [["Ni", "2g", 0, 0, 0.342], ["Ru", "1a", 0, 0, 0], ["Ga", "1d", 0.5, 0.5, 0.5], ["Ga", "2h", 0.5, 0.5, 0.1722]], "relaxed_in": "r²SCAN", "starting_structure": "a calculated one from the Alexandria database"}, "values": {"mean_charges_e": {"Ni": -0.31, "Ru": -0.66, "Ga": 0.43}, "charges_of_unlike_sites_e": {"Ga1": 0.33, "Ga2": 0.48}, "mean_basin_volumes_Å3": {"Ni": 12.2, "Ru": 16.0, "Ga": 11.5}}, "ground_state": {"method": "r²SCAN", "program": "our DFT code", "energy_above_hull_meV_per_atom": 38, "magnetic_order": "none"}, "run_times": {"this_property": ["Our DFT code, r²SCAN single point with Bader charges (6 atoms, 1,152 k-points): 14 s on 4 vCPUs (AMD EPYC)."]}}